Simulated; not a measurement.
{"material": "amorphous Ti₃₅Al₃₄Hf₃₁ oxide", "family": "amorphous high-κ oxides", "design": {"base": "Al", "second": "Ti", "second_percent": 35, "third": "Hf", "third_percent": 31, "fourth": null, "fourth_percent": 0, "nitrogen": 0}, "nominal_atomic_percent": {"Al": 12.01, "Hf": 10.95, "O": 64.66, "Ti": 12.37}, "method": "One cell of this glass, which learned potentials quenched from the melt and DFT then relaxed. One cell's values scatter about the glass's. Springs kept the hot anions from pairing. So fast a quench leaves more disorder than a real glass has, and the composition may really crystallise or unmix. VASP then calculated the cells in r²SCAN+rVV10 at one k-point, without spin. A cell counts as relaxed if no force is over 0.15 eV/Å. A learned potential proposes how the ions follow a strain or a field, and directions in which it slides are pinned. That can leave one cell's modulus a fifth too high. The moduli are Voigt's averages, an upper bound. Neighbours are counted within 1.32 times the cation's usual distance to its three nearest anions, and their means are over the cations. The mean bond length averages each kind of bond's median. The formation energy is from the elements' crystals and molecules, whose runs had their own cutoff and k-meshes, with no correction. The electrons' responses are plain r²SCAN's. The spectrum is of independent electrons on a finer mesh, with the empty bands raised by HSE06's shift. Tauc's line is fitted where α is 30,000 to 200,000 per cm, and no gap is given where it ends well below the cells' lowest transitions. The index is at 633 nm, from ε∞ in a finite field, with that spectrum's dispersion.", "check_against_measurements": {"summary": "Against measurements on dense films and bulk glasses of oxides and oxynitrides, this method's mean error, and its root-mean-square error in a change, were: density 1% low and 5% (45 cases); Young's modulus 18% low and 21% (29 cases); index 1% high and 3% (34 cases); dielectric constant κ 3% low and 37% (76 cases); Tauc gap 13% low and 23% (31 cases, and 1 with no value). Over amorphous materials of all sorts, they were 1% high and 2% for 50 bond lengths, and 1% high and 13% for 53 coordination numbers. No formation energy or thermal conductivity was compared.", "properties": {"density": {"bar": "met", "least_change_taken_as_resolved": "12%"}, "Young's modulus": {"bar": "missed, with an error in a change of 21% (23% among films), against a bar of 11% and 64% for predicting no change", "least_change_taken_as_resolved": "26%"}, "refractive index": {"bar": "missed, with an error in a change of 4.1% among films, against a bar of 3.5% and 19% for predicting no change", "least_change_taken_as_resolved": "7%"}, "dielectric constant κ": {"bar": "missed, with an error in a change of 37% (45% among films), against a bar of 15% and 90% for predicting no change", "least_change_taken_as_resolved": "57%"}, "Tauc gap": {"bar": "missed, with an error in a change of 23%, against a bar of 9% and 39% for predicting no change", "least_change_taken_as_resolved": "26%"}, "mean bond length": {"bar": "missed, with an error in a change of 2.7% among films, against a bar of 2% and 22% for predicting no change", "least_change_taken_as_resolved": "4%"}, "mean coordination number": {"bar": "missed, with an error in a change of 13% (15% among films), against a bar of 10% and 69% for predicting no change", "least_change_taken_as_resolved": "17%"}}}, "atoms_in_the_cell": {"Al": 12, "Hf": 11, "O": 64, "Ti": 12}, "density_g_per_cm3": 5.752, "youngs_modulus_gpa": 148.154, "mean_coordination": 5.543, "mean_bond_length_angstrom": 1.97, "formation_energy_ev_per_atom": -3.397, "bulk_modulus_gpa": 123.725, "shear_modulus_gpa": 56.963, "failures": [], "structure_from_the_learned_potential": {"cubic_cell_side_angstrom": 10.393, "positions_angstrom": {"Al": [[6.276, 4.619, 8.635], [6.602, 3.352, 1.435], [1.986, 0.21, 1.55], [8.163, 5.249, 0.487], [2.6, 3.003, 4.341], [3.639, 7.812, 7.129], [5.101, 8.692, 9.511], [3.065, 0.759, 9.138], [9.647, 7.503, 1.212], [7.088, 0.747, 3.401], [4.448, 1.817, 2.527], [7.028, 6.761, 2.814]], "Hf": [[9.1, 7.785, 4.911], [8.236, 7.347, 8.195], [7.67, 4.107, 4.31], [2.191, 8.428, 4.18], [2.78, 3.58, 0.504], [0.336, 4.602, 9.059], [7.511, 10.039, 0.03], [8.451, 1.946, 7.821], [4.359, 5.436, 2.419], [5.987, 8.647, 5.455], [1.127, 0.18, 6.298]], "O": [[6.753, 2.984, 8.258], [0.348, 9.488, 7.975], [1.181, 2.109, 4.911], [3.905, 2.324, 9.578], [0.088, 9.367, 4.977], [1.363, 9.745, 2.937], [7.771, 8.416, 6.337], [4.669, 4.504, 7.909], [0.788, 2.998, 0.294], [2.294, 4.063, 2.861], [9.254, 3.212, 9.099], [5.905, 9.04, 0.681], [10.203, 5.982, 2.037], [4.233, 8.559, 4.091], [1.781, 0.153, 10.141], [8.998, 8.623, 10.164], [0.751, 6.724, 4.682], [9.924, 4.152, 4.182], [2.204, 3.822, 8.823], [8.097, 0.171, 1.868], [1.36, 5.293, 0.319], [6.052, 0.3, 5.034], [9.337, 0.759, 9.727], [6.573, 4.629, 10.377], [3.659, 5.498, 0.485], [9.749, 7.107, 6.775], [9.495, 8.416, 2.785], [2.915, 1.689, 1.659], [5.148, 7.039, 6.383], [5.471, 0.392, 2.57], [0.438, 4.588, 6.902], [2.441, 1.191, 7.571], [4.022, 5.477, 4.333], [2.399, 6.799, 2.74], [8.407, 3.062, 6.002], [0.907, 8.039, 0.381], [3.058, 3.702, 5.942], [7.136, 0.507, 8.466], [4.52, 9.436, 6.74], [5.339, 7.118, 2.19], [4.734, 3.392, 1.692], [4.816, 1.847, 7.133], [3.694, 7.746, 8.981], [6.931, 2.523, 3.115], [9.218, 5.944, 9.635], [6.485, 4.95, 2.665], [2.064, 8.334, 6.349], [10.163, 1.561, 6.892], [4.063, 2.062, 4.207], [6.694, 8.402, 8.874], [7.212, 5.81, 7.853], [6.16, 4.434, 5.511], [2.926, 6.133, 6.731], [8.111, 6.138, 4.202], [7.966, 6.777, 1.327], [6.515, 1.765, 0.295], [1.252, 6.525, 8.579], [2.738, 0.012, 5.096], [6.997, 8.357, 3.735], [0.159, 1.001, 1.716], [8.673, 0.62, 4.234], [3.364, 9.324, 1.497], [4.599, 10.356, 9.236], [8.508, 3.621, 1.264]], "Ti": [[9.798, 10.23, 3.088], [4.857, 8.991, 2.307], [1.045, 5.57, 3.148], [2.211, 6.798, 10.14], [9.645, 2.222, 0.597], [3.426, 3.145, 7.614], [10.271, 3.225, 5.696], [4.635, 5.25, 5.977], [0.203, 9.623, 9.656], [4.376, 0.689, 5.764], [5.721, 1.614, 9.009], [1.16, 6.446, 6.642]]}}, "structure_relaxed_by_dft": {"cubic_cell_side_angstrom": 10.39, "positions_angstrom": {"Al": [[6.272, 4.638, 8.635], [6.612, 3.309, 1.417], [1.977, 0.175, 1.511], [8.151, 5.249, 0.507], [2.6, 3.007, 4.339], [3.64, 7.808, 7.129], [5.093, 8.683, 9.51], [3.083, 0.756, 9.118], [9.633, 7.49, 1.194], [7.084, 0.732, 3.4], [4.43, 1.794, 2.511], [7.042, 6.752, 2.841]], "Hf": [[9.097, 7.789, 4.911], [8.257, 7.387, 8.219], [7.681, 4.095, 4.314], [2.178, 8.454, 4.201], [2.779, 3.578, 0.51], [0.339, 4.628, 9.056], [7.458, 10.058, 0.028], [8.444, 1.945, 7.817], [4.399, 5.406, 2.417], [6.004, 8.656, 5.48], [1.107, 0.173, 6.322]], "O": [[6.76, 3.006, 8.247], [0.286, 9.491, 7.988], [1.185, 2.11, 4.908], [3.906, 2.32, 9.566], [0.115, 9.346, 4.976], [1.377, 9.782, 2.952], [7.788, 8.431, 6.368], [4.662, 4.512, 7.914], [0.78, 3.017, 0.347], [2.323, 4.075, 2.861], [9.272, 3.217, 9.1], [5.89, 9.006, 0.691], [10.202, 5.98, 2.033], [4.229, 8.585, 4.099], [1.806, 0.119, 10.095], [8.972, 8.641, 10.172], [0.763, 6.736, 4.687], [9.913, 4.135, 4.191], [2.194, 3.812, 8.842], [8.068, 0.143, 1.876], [1.376, 5.303, 0.322], [6.057, 0.301, 5.026], [9.276, 0.782, 9.663], [6.574, 4.611, 10.379], [3.67, 5.502, 0.502], [9.74, 7.089, 6.78], [9.512, 8.399, 2.783], [2.901, 1.667, 1.633], [5.153, 7.041, 6.385], [5.455, 0.374, 2.566], [0.438, 4.593, 6.912], [2.42, 1.2, 7.573], [4.021, 5.502, 4.325], [2.389, 6.834, 2.729], [8.405, 3.051, 5.998], [0.882, 8.05, 0.39], [3.062, 3.707, 5.932], [7.1, 0.514, 8.413], [4.516, 9.437, 6.739], [5.353, 7.114, 2.253], [4.747, 3.366, 1.688], [4.793, 1.848, 7.126], [3.69, 7.742, 8.978], [6.949, 2.51, 3.108], [9.238, 5.962, 9.68], [6.499, 4.939, 2.664], [2.059, 8.349, 6.376], [10.15, 1.558, 6.883], [4.054, 2.055, 4.189], [6.692, 8.428, 8.873], [7.228, 5.841, 7.894], [6.161, 4.441, 5.513], [2.922, 6.134, 6.719], [8.135, 6.115, 4.209], [7.955, 6.778, 1.342], [6.536, 1.745, 0.275], [1.265, 6.536, 8.589], [2.728, 0.014, 5.113], [7.045, 8.328, 3.786], [0.135, 0.855, 1.553], [8.68, 0.581, 4.227], [3.34, 9.276, 1.47], [4.615, 10.353, 9.238], [8.512, 3.609, 1.255]], "Ti": [[9.799, 10.205, 3.05], [4.833, 8.974, 2.302], [1.072, 5.602, 3.134], [2.211, 6.819, 10.169], [9.632, 2.232, 0.547], [3.409, 3.166, 7.617], [10.274, 3.221, 5.7], [4.632, 5.26, 5.97], [0.169, 9.667, 9.676], [4.364, 0.686, 5.743], [5.719, 1.626, 8.957], [1.152, 6.466, 6.655]]}}, "run_times": ["melt and quench on the learned potential PET-MAD-S 1.6 (with VASP's single points, to correct its pressure), 6 runs (99 to 102 atoms): 3,635 to 12,279 s each on 4 vCPUs (AMD EPYC, Intel Xeon).", "r²SCAN+rVV10 relaxation in VASP, 6 runs (99 to 102 atoms): 339 to 2,996 s each on 16 vCPUs (AMD EPYC, Intel Xeon).", "r²SCAN response to a field in VASP, 4 runs (99 to 102 atoms): 1,204 to 2,258 s each on 16 vCPUs (AMD EPYC, Intel Xeon).", "r²SCAN+rVV10 force constants in VASP, 4 runs (99 to 102 atoms): 732 to 1,026 s each on 16 vCPUs (AMD EPYC).", "r²SCAN+rVV10 elastic constants in VASP, 6 runs (99 to 102 atoms): 753 to 1,406 s each on 16 vCPUs (AMD EPYC, Intel Xeon).", "HSE06 levels in VASP, 4 runs (99 to 102 atoms): 154 to 388 s each on 16 vCPUs (AMD EPYC, Intel Xeon).", "r²SCAN optical spectrum in VASP, 4 runs (99 to 102 atoms): 521 to 1,048 s each on 16 vCPUs (AMD EPYC, Intel Xeon)."]}